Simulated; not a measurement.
{"formula": "NbIrGe", "space_group": "F-43m", "property": "refractive index and optical absorption", "method": {"name": "r²SCAN by independent particles, moved to HSE06's gap, without excitons, local fields, phonons or spin–orbit coupling", "program": "dft", "known_error": "In our tests on 54 crystals with direct gaps over 1.2 eV, it missed the refractive index measured below the gap by 3% on average, while Abbe numbers were about a quarter too high, and absorption near the edge was often only half the measured."}, "notes": ["The onsets share the error of HSE06's gap. In our tests on nine compounds of Pd, Pt or Ir without moments, none an oxide, fluoride or chloride, HSE06 missed the measured gap by 0.3 eV on average, either way.", "The remaining notes are on the crystal's structure and ground state.", "In an intermetallic compound, boride, carbide or silicide of a transition metal, the gap in r²SCAN can be too wide as well as too narrow."], "caution": "Some of these results are doubtful; see the notes after them.", "structure": {"cell": {"a": 5.987}, "sites": [["Nb", "4a", 0, 0, 0], ["Ir", "4c", 0.25, 0.25, 0.25], ["Ge", "4b", 0.5, 0.5, 0.5]], "relaxed_in": "r²SCAN", "starting_structure": "a calculated one from the Alexandria database"}, "values": {"refractive_index_at_long_wavelengths": 4.12, "electronic_permittivity": 17.0, "refractive_index_at_589_nm": 5.24, "abbe_number": null, "onset_of_direct_absorption_at_1_per_μm_eV": 1.97, "onset_above_band_gap_eV": 0.67, "onset_of_direct_absorption_at_10_per_μm_eV": 2.31, "direct_absorption_at_589_nm_per_μm": 4.9, "efficiency_of_an_ideal_solar_cell_0.5_μm_thick_by_direct_absorption_percent": 13.7}, "ground_state": {"method": "r²SCAN", "program": "dft", "energy_above_hull_meV_per_atom": 0, "magnetic_order": "none"}, "notes_on_the_results": {"notes": ["Every transition is moved up by 0.48 eV, which makes the least direct gap 1.96 eV, as in HSE06. The band gap in HSE06 is 1.30 eV, and without phonons nothing is absorbed between the two.", "The transition across r²SCAN's least direct gap, at X, is allowed: its Kane energy 2|p|²/m is 3.29 eV, as a mean over polarisations. That is summed over the 2 transitions within about 0.03 eV of the lowest.", "Up to 9 eV, the mean ε₂, smoothed, has peaks of 29 at 2.9 eV and 21 at 5.1 eV.", "Light of 589 nm lies above the direct gap, so the index there is the real part of a complex one, which we haven't tested and which can change fast with the wavelength. The index rises by 1.3406 from 656 to 486 nm, for an Abbe number of 3.2, which doesn't count, since the crystal absorbs at or near those wavelengths.", "Sunlight (AM1.5G) offers 35.8 mA/cm² above the band gap of 1.30 eV, of which a film 500 nm thick on a mirror, with no reflection at its front, absorbs 15.2 by direct transitions. With only the radiative loss of a perfect absorber with that gap, a film's efficiency would be 13.7%. With so indirect a gap a real film also absorbs with a phonon's help, as silicon does, and could be far more efficient.", "Spin–orbit coupling, which is left out, narrows the least direct gap by 0.10 eV, and may move the onsets by as much."]}, "run_times": {"this_property": ["HSE06 single point with band energies (3 atoms, 7×7×7 k-mesh, bands at 4 k-points): 23 s on 16 vCPUs (AMD EPYC).", "r²SCAN single point with independent-particle optics, 2 runs (3 atoms, 9×9×9 k-mesh): 7 s (1 k-point for the optics, 15 empty bands) and 17 s (22 empty bands) on 4 vCPUs (AMD EPYC).", "Together these used 7.7 vCPU-minutes."]}}